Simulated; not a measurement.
{"formula": "Ca2PtO4", "space_group": "Cmmm", "property": "Seebeck coefficient against doping and temperature", "of": {"carriers": "holes"}, "method": {"name": "Boltzmann equation at a constant relaxation time, on HSE06's bands with spin–orbit coupling, as our own script fitted them to its levels and r²SCAN's", "program": "The DFT code and BoltzTraP2 26.3.1", "known_error": "In our only tests with gaps over 1 eV in r²SCAN, on three oxides and TiCoSb, whose gaps reach 2.2 eV, it fell short of all 14 measured coefficients, typically by a third."}, "notes": ["BoltzTraP2 interpolated the bands from 293 k-points that symmetry leaves distinct, and misses further points near the edges by about 1 meV.", "Each mass is that of one parabolic band with as many holes and the same conductivity or Seebeck coefficient.", "The values without an axis are for grains of all orientations side by side.", "While one sign of carrier conducts, the coefficient depends on how the relaxation time changes with energy, and not on its length. The second set of values has scattering in proportion to the density of states, which in doped crystals missed measurements by more, nearly always falling short, and sometimes had the wrong sign.", "Doping only moves the Fermi level in the static crystal's bands, which is crude at 10²¹ per cm³. Phonon drag and polarons are left out, and whether the crystal can be so doped or so heated isn't calculated.", "The remaining notes are on the crystal's structure and ground state.", "In our tests on compounds of Rh, Ir, Pd, Pt or Au with oxygen or a halogen, the gap in r²SCAN was typically 30 to 50% narrower than HSE06's, which may itself be too wide."], "caution": "Some of these results are doubtful; see the notes after them.", "values": {"net_doping_per_cm3": [1e+18, 1e+19, 1e+20, 1e+21], "seebeck_coefficient_microvolt_per_K": {"300 K": [625, 428, 237, 83], "600 K": [719, 521, 324, 144], "900 K": [767, 569, 371, 181]}, "seebeck_coefficient_with_scattering_by_density_of_states_microvolt_per_K": {"300 K": [554, 358, 178, 44], "600 K": [654, 456, 262, 88], "900 K": [706, 508, 311, 124]}, "seebeck_coefficient_by_axis_microvolt_per_K": {"a": {"300 K": [618, 421, 230, 78], "600 K": [710, 512, 316, 136], "900 K": [758, 560, 362, 172]}, "b": {"300 K": [629, 431, 240, 84], "600 K": [720, 522, 326, 143], "900 K": [766, 568, 370, 178]}, "c": {"300 K": [626, 429, 238, 85], "600 K": [723, 525, 329, 150], "900 K": [773, 575, 378, 188]}}, "conductivity_over_relaxation_time_1e18_per_ohm_m_s": {"300 K": [0.015, 0.15, 1.5, 13], "600 K": [0.013, 0.13, 1.3, 12], "900 K": [0.011, 0.11, 1.1, 10]}, "conductivity_over_relaxation_time_by_axis_1e18_per_ohm_m_s": {"a": {"300 K": [0.011, 0.11, 1.1, 9.3], "600 K": [0.0094, 0.094, 0.92, 8.0], "900 K": [0.0075, 0.075, 0.74, 6.5]}, "b": {"300 K": [0.017, 0.17, 1.7, 16], "600 K": [0.016, 0.16, 1.5, 14], "900 K": [0.013, 0.13, 1.3, 12]}, "c": {"300 K": [0.017, 0.17, 1.7, 15], "600 K": [0.015, 0.15, 1.5, 14], "900 K": [0.013, 0.13, 1.3, 12]}}, "fermi_level_below_the_valence_band_top_eV": {"300 K": [-0.12, -0.06, 0.01, 0.12], "600 K": [-0.3, -0.18, -0.06, 0.1], "900 K": [-0.51, -0.33, -0.15, 0.05]}, "conductivity_mass_in_electron_masses": {"300 K": [1.9, 1.9, 1.9, 2.1], "600 K": [2.1, 2.1, 2.1, 2.4], "900 K": [2.5, 2.5, 2.5, 2.8]}, "seebeck_mass_in_electron_masses": {"300 K": [2.8, 2.8, 2.8, 2.9], "600 K": [2.9, 2.9, 2.9, 2.9], "900 K": [2.8, 2.8, 2.8, 2.7]}, "highest_power_factor_over_relaxation_time_1e10_W_per_m_K2_s": {"300 K": 11, "600 K": 25, "900 K": 33}, "doping_at_that_power_factor_per_cm3": {"300 K": 4e+20, "600 K": 8e+20, "900 K": 1e+21}, "seebeck_coefficient_at_that_power_factor_microvolt_per_K": {"300 K": 136, "600 K": 158, "900 K": 181}, "gap_of_these_bands_eV": 3.15}, "structure": {"cell": {"a": 6.782, "b": 9.212, "c": 3.229}, "sites": [["Ca", "4e", 0.25, 0.25, 0], ["Pt", "2c", 0.5, 0, 0.5], ["O", "4g", 0.3115, 0, 0], ["O", "4j", 0, 0.2759, 0.5]], "relaxed_in": "r²SCAN", "starting_structure": "a calculated one, made by putting other elements into a structure from the Materials Project or the Crystallography Open Database and relaxing it with the learned potential PET-OMat"}, "ground_state": {"method": "r²SCAN", "program": "dft", "energy_above_hull_meV_per_atom": 6, "magnetic_order": "none"}, "notes_on_the_results": {"notes": ["The bands are r²SCAN's, corrected by a fit to HSE06's own levels at 64 k-points. Near the edges the fit misses a point that is left out of it by about 1 meV, on average.", "The bands have a gap of 3.15 eV, against a gap of 1.74 eV in r²SCAN with spin–orbit coupling.", "Within 0.3 eV of their top, the valence bands have maxima at the zone-boundary point k = (0, 1, 0) (one valley) and at the zone-boundary point k = (0, 0, 0.5) (one valley, 0.01 eV lower). Here k is in the reciprocal axes of the conventional cell. Valleys with a barrier of under 15 meV between them count as one.", "The highest power factor is sought among the dopings of 10¹⁷ to 10²¹ per cm³ that give the coefficient the carriers' own sign, and leave the Fermi level within 0.5 eV of the gap. At 900 K it is still rising at one of those limits.", "The remaining notes are on the crystal's structure and ground state.", "The crystal lies 6 meV per atom above another structure of this formula, one from OQMD in space group Pbam."]}, "run_times": {"this_property": ["r²SCAN+SOC single point with band energies, 3 runs (7 atoms, 96 k-points): from 11 s to 20 s (both of those: bands at 120 k-points) on 16 vCPUs, summing to 48 s.", "r²SCAN+SOC single point with band energies, 3 runs (7 atoms, 96 k-points): from 10 s (bands at 8 k-points) to 31 s (bands at 29 k-points) on 4 vCPUs (Intel Xeon), summing to 57 s.", "Gaussian-process model of a hybrid's correction to the bands, 3 runs: 1 to 2 s each on 4 vCPUs (Intel Xeon), summing to 4 s.", "HSE06+SOC single point with band energies, 2 runs (7 atoms, 54 k-points, light settings): 33 s (bands at 20 k-points) and 39 s (bands at 28 k-points) on 16 vCPUs (Intel Xeon).", "BoltzTraP2, band interpolation and Boltzmann transport (7 atoms, 5 bands, 293 irreducible k-points): 6 s on 4 vCPUs (Intel Xeon).", "BoltzTraP2, band interpolation and search for valleys (7 atoms, 5 bands, 293 irreducible k-points): 3 s on 4 vCPUs (Intel Xeon).", "Together these used 37 vCPU-minutes."]}}